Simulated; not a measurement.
{"material": "amorphous Mg₀.₆Hf₀.₄O₁.₄ on GaN", "family": "amorphous insulators on GaN and silicon carbide", "design": {"channel": "GaN", "host": "Mg", "guest": "Hf", "share": 0.4, "nitrogen": 0}, "what": "one cell of amorphous Mg₀.₆Hf₀.₄O₁.₄", "formula": "Hf19Mg28O66", "method": "Quenched from the melt with the learned potential PET-MAD, which also gave the vibrations, and relaxed with its cell in r²SCAN (our DFT code). The gap with vibrations is from one snapshot, so its difference from the gap at rest is noisy. A gap is at Γ. It passes over one filled level for every 20 anions, and up to as many empty ones that are spread over fewer than ten atoms. The optical permittivity is from r²SCAN in VASP.", "check_against_measurements": {"summary": "Barriers for holes were compared with 18 photoemission values from three groups, mostly of simple oxides on GaN. A change of insulator within one group's values was 0.63 eV off, against 1.03 eV for predicting no change, but among the metal oxides alone it was hardly better than predicting no change. Barriers for electrons failed the same check (1.6 eV off, no better than no change), and oxynitrides, the interface's own dipole and the other properties are unchecked.", "properties": {"barrier for holes": {"bar": "missed, with an error in a change of 0.63 eV, where 0.5 was allowed and predicting no change gives 1.03", "least_change_taken_as_resolved": "0.65 eV"}}, "failed": {"barrier for electrons": "an error in a change of 1.63 eV, against a bar of 0.50 and 1.60 for predicting no change"}}, "known_limit": "Against 12 measured cases on GaN and SiC, ten of this method's conduction edges were within about 0.8 eV, as often high as low. MgO's was about 3 eV too low, and that of an oxide of Al and Ti 1.5 eV too high. So a change in the barrier for electrons between insulators was no better than predicting none.", "caveats": ["By our own rule, a cell is partly crystallised if its cations' strongest Bragg peak is over half a perfect crystal's. Glassy ones have 0.15 to 0.4 of it, and some lie between.", "The hybrid's gaps of these glasses can miss those of real films by about 2 eV either way. Silica's is 9.9 eV against a measured 8.9 (Afanas'ev and Stesmans, 2000), and MgO's barriers on GaN are 2.3 eV for holes and 0.1 for electrons, against a measured 1.2 and 2.8 (Supardan and colleagues, 2019)."], "quench_ps": 14.1, "partly_crystallised": false, "density_g_cm3": 6.119, "optical_permittivity_zz": 3.487, "gap_ev": {"r2scan": 4.4, "hse06": 5.398, "dielectric_dependent_pbe0": 6.481, "dielectric_dependent_pbe0_with_vibrations": 6.328}, "cations": {"Hf": {"anions_around": 6.105, "median_bond_angstrom": 2.09}, "Mg": {"anions_around": 4.929, "median_bond_angstrom": 2.046}}, "largest_force_left_ev_angstrom": 0.015, "structure_from_learned_potential": {"lattice_angstrom": [[11.175, 0.0, 0.0], [0.0, 11.175, 0.0], [0.0, 0.0, 11.175]], "sites_fractional": [["Mg", 0.9588, 0.6227, 0.3652], ["Hf", 0.9784, 0.2379, 0.8174], ["Mg", 0.6929, 0.2882, 0.0689], ["O", 0.983, 0.7269, 0.0812], ["O", 0.7564, 0.6887, 0.1516], ["O", 0.1787, 0.2777, 0.4478], ["Mg", 0.7864, 0.4213, 0.3092], ["Mg", 0.6183, 0.5867, 0.1852], ["O", 0.0985, 0.746, 0.4105], ["Hf", 0.8753, 0.5851, 0.0596], ["O", 0.8777, 0.9823, 0.4652], ["O", 0.3044, 0.5901, 0.2324], ["Mg", 0.1294, 0.1741, 0.5829], ["Mg", 0.7281, 0.5036, 0.8046], ["Mg", 0.7031, 0.258, 0.8229], ["O", 0.9383, 0.9006, 0.8127], ["O", 0.2494, 0.9176, 0.885], ["O", 0.4334, 0.7405, 0.6591], ["O", 0.2583, 0.5995, 0.7286], ["O", 0.5921, 0.9835, 0.7696], ["O", 0.0014, 0.9473, 0.0454], ["O", 0.2073, 0.8385, 0.6547], ["Mg", 0.6454, 0.0261, 0.1007], ["O", 0.4942, 0.2907, 0.0923], ["O", 0.8155, 0.6241, 0.8999], ["O", 0.7024, 0.931, 0.2511], ["O", 0.3658, 0.3676, 0.3391], ["O", 0.9122, 0.0314, 0.2386], ["Mg", 0.2501, 0.7174, 0.3331], ["Hf", 0.4238, 0.5459, 0.6564], ["O", 0.4796, 0.9336, 0.5399], ["O", 0.2943, 0.8218, 0.1268], ["O", 0.5649, 0.2171, 0.7245], ["Mg", 0.2358, 0.2565, 0.2815], ["Hf", 0.7713, 0.0752, 0.3444], ["O", 0.5331, 0.6941, 0.3043], ["O", 0.3368, 0.8587, 0.3872], ["Mg", 0.0107, 0.3172, 0.388], ["Mg", 0.7972, 0.8637, 0.5628], ["Mg", 0.2942, 0.959, 0.5402], ["Hf", 0.3402, 0.6455, 0.0738], ["Hf", 0.1291, 0.6799, 0.585], ["Mg", 0.3562, 0.257, 0.487], ["O", 0.7817, 0.5872, 0.386], ["O", 0.5158, 0.5693, 0.4987], ["O", 0.1368, 0.9907, 0.2645], ["O", 0.5035, 0.5691, 0.0573], ["Hf", 0.5386, 0.0878, 0.5979], ["O", 0.7431, 0.8246, 0.7312], ["O", 0.3672, 0.143, 0.2459], ["Mg", 0.229, 0.0909, 0.8735], ["Hf", 0.7681, 0.9809, 0.8396], ["O", 0.9789, 0.218, 0.9941], ["O", 0.5155, 0.1967, 0.4466], ["O", 0.2934, 0.4817, 0.9913], ["Hf", 0.1494, 0.5183, 0.8817], ["Hf", 0.6959, 0.5722, 0.5427], ["O", 0.0733, 0.2504, 0.2255], ["Hf", 0.4718, 0.4175, 0.9666], ["Mg", 0.3094, 0.9672, 0.2471], ["O", 0.9016, 0.7958, 0.3098], ["Hf", 0.3016, 0.7684, 0.7947], ["O", 0.705, 0.0958, 0.5276], ["O", 0.665, 0.7682, 0.4974], ["O", 0.0273, 0.4898, 0.0085], ["O", 0.2078, 0.6899, 0.9425], ["O", 0.118, 0.0081, 0.5213], ["Mg", 0.525, 0.1046, 0.8792], ["O", 0.2145, 0.1004, 0.0496], ["Mg", 0.5745, 0.7776, 0.7639], ["O", 0.0445, 0.6211, 0.76], ["Mg", 0.7161, 0.7561, 0.3223], ["Hf", 0.8672, 0.8623, 0.139], ["O", 0.5987, 0.4307, 0.2773], ["Mg", 0.2241, 0.4514, 0.4797], ["Mg", 0.9688, 0.4592, 0.6631], ["O", 0.4332, 0.4347, 0.7978], ["O", 0.6007, 0.5896, 0.715], ["Mg", 0.3867, 0.8984, 0.9982], ["O", 0.0635, 0.5226, 0.5243], ["Hf", 0.4789, 0.765, 0.4702], ["Hf", 0.0568, 0.0962, 0.1261], ["O", 0.9686, 0.7902, 0.6031], ["Hf", 0.0261, 0.9185, 0.3867], ["O", 0.3464, 0.3914, 0.594], ["Hf", 0.8967, 0.7271, 0.7683], ["O", 0.8308, 0.1336, 0.7487], ["O", 0.978, 0.2767, 0.588], ["O", 0.8386, 0.3582, 0.7626], ["O", 0.8323, 0.5867, 0.6607], ["Mg", 0.4435, 0.5272, 0.3387], ["O", 0.6467, 0.3921, 0.923], ["O", 0.0907, 0.3767, 0.7858], ["Mg", 0.0583, 0.9449, 0.6849], ["O", 0.9695, 0.4633, 0.2873], ["O", 0.6901, 0.1401, 0.9519], ["O", 0.4469, 0.7649, 0.9025], ["O", 0.6672, 0.1737, 0.2169], ["Mg", 0.9852, 0.3652, 0.1287], ["O", 0.3442, 0.1301, 0.6129], ["O", 0.7523, 0.9141, 0.0045], ["Hf", 0.8033, 0.2459, 0.577], ["O", 0.7173, 0.3944, 0.5457], ["O", 0.807, 0.4187, 0.1214], ["Hf", 0.5137, 0.2666, 0.2806], ["O", 0.8391, 0.2489, 0.3909], ["O", 0.0992, 0.1164, 0.755], ["O", 0.2908, 0.6245, 0.4887], ["Mg", 0.392, 0.278, 0.73], ["O", 0.4848, 0.0255, 0.0366], ["Mg", 0.1274, 0.8302, 0.0194], ["Mg", 0.3766, 0.1602, 0.0656], ["O", 0.3717, 0.1979, 0.8857]]}, "structure_after_r2scan": {"lattice_angstrom": [[11.351, -0.051, 0.152], [-0.051, 11.016, 0.284], [0.152, 0.284, 11.139]], "sites_fractional": [["Mg", 0.9635, 0.6211, 0.3627], ["Hf", 0.9769, 0.2394, 0.8227], ["Mg", 0.6977, 0.2856, 0.0606], ["O", 0.9851, 0.7258, 0.0881], ["O", 0.7617, 0.6847, 0.1562], ["O", 0.1791, 0.2862, 0.4465], ["Mg", 0.7865, 0.425, 0.2978], ["Mg", 0.6118, 0.6005, 0.1771], ["O", 0.1071, 0.7365, 0.4053], ["Hf", 0.8805, 0.586, 0.0586], ["O", 0.8722, 0.9843, 0.4574], ["O", 0.3059, 0.585, 0.2365], ["Mg", 0.1255, 0.1816, 0.5856], ["Mg", 0.7393, 0.5106, 0.8113], ["Mg", 0.7, 0.2658, 0.8097], ["O", 0.9353, 0.9026, 0.8085], ["O", 0.2433, 0.9153, 0.8812], ["O", 0.4381, 0.7369, 0.6636], ["O", 0.2603, 0.5983, 0.7291], ["O", 0.5891, 0.975, 0.7749], ["O", 0.0091, 0.9496, 0.044], ["O", 0.217, 0.8394, 0.6505], ["Mg", 0.6423, 0.0172, 0.1008], ["O", 0.4905, 0.2898, 0.0891], ["O", 0.8237, 0.6343, 0.8987], ["O", 0.7031, 0.9254, 0.2546], ["O", 0.3711, 0.3719, 0.3394], ["O", 0.8948, 0.05, 0.2102], ["Mg", 0.2556, 0.7294, 0.3146], ["Hf", 0.4255, 0.5431, 0.658], ["O", 0.4808, 0.9334, 0.5367], ["O", 0.2791, 0.8127, 0.1315], ["O", 0.557, 0.2119, 0.7273], ["Mg", 0.2387, 0.271, 0.2806], ["Hf", 0.7696, 0.0749, 0.33], ["O", 0.5322, 0.697, 0.3039], ["O", 0.3378, 0.8678, 0.3817], ["Mg", 0.0125, 0.3224, 0.3854], ["Mg", 0.7452, 0.9006, 0.5578], ["Mg", 0.2943, 0.9657, 0.5323], ["Hf", 0.3331, 0.6378, 0.0704], ["Hf", 0.1402, 0.6781, 0.5846], ["Mg", 0.3569, 0.2608, 0.4873], ["O", 0.7854, 0.5785, 0.3935], ["O", 0.5223, 0.5587, 0.5019], ["O", 0.1196, 0.9835, 0.2787], ["O", 0.4994, 0.5732, 0.0554], ["Hf", 0.5299, 0.0887, 0.6004], ["O", 0.7441, 0.8284, 0.7247], ["O", 0.3614, 0.1496, 0.2516], ["Mg", 0.2199, 0.0887, 0.8838], ["Hf", 0.7658, 0.9792, 0.8378], ["O", 0.9944, 0.218, 0.9978], ["O", 0.518, 0.2026, 0.4483], ["O", 0.2929, 0.4753, 0.9929], ["Hf", 0.1522, 0.513, 0.8776], ["Hf", 0.696, 0.567, 0.5496], ["O", 0.0808, 0.2518, 0.2253], ["Hf", 0.4764, 0.4232, 0.966], ["Mg", 0.2915, 0.9779, 0.2406], ["O", 0.9042, 0.7977, 0.3145], ["Hf", 0.3027, 0.7685, 0.7945], ["O", 0.6972, 0.0802, 0.5282], ["O", 0.6592, 0.7629, 0.4978], ["O", 0.0289, 0.4921, 0.0052], ["O", 0.2029, 0.6851, 0.9405], ["O", 0.1179, 0.0161, 0.5265], ["Mg", 0.5245, 0.1007, 0.8816], ["O", 0.225, 0.0725, 0.0672], ["Mg", 0.5747, 0.7737, 0.7673], ["O", 0.0457, 0.6212, 0.756], ["Mg", 0.7211, 0.7494, 0.3275], ["Hf", 0.8727, 0.8642, 0.1396], ["O", 0.6009, 0.4344, 0.2694], ["Mg", 0.2304, 0.4571, 0.4759], ["Mg", 0.9691, 0.4602, 0.6645], ["O", 0.4283, 0.4272, 0.8001], ["O", 0.6034, 0.5867, 0.7215], ["Mg", 0.3729, 0.9016, 0.0016], ["O", 0.0728, 0.5223, 0.5256], ["Hf", 0.4727, 0.7658, 0.4675], ["Hf", 0.0601, 0.0931, 0.1344], ["O", 0.9932, 0.7992, 0.5948], ["Hf", 0.024, 0.9038, 0.4158], ["O", 0.3434, 0.3911, 0.5959], ["Hf", 0.9002, 0.7329, 0.7518], ["O", 0.8269, 0.1377, 0.7416], ["O", 0.9728, 0.2802, 0.582], ["O", 0.8526, 0.3679, 0.7922], ["O", 0.8355, 0.5897, 0.6572], ["Mg", 0.4494, 0.5305, 0.3422], ["O", 0.6456, 0.3945, 0.9193], ["O", 0.0961, 0.3727, 0.7828], ["Mg", 0.072, 0.9482, 0.6947], ["O", 0.9672, 0.4667, 0.2789], ["O", 0.6893, 0.1389, 0.9459], ["O", 0.4369, 0.7644, 0.9105], ["O", 0.6598, 0.1723, 0.2122], ["Mg", 0.9865, 0.3612, 0.1253], ["O", 0.3445, 0.1275, 0.6128], ["O", 0.7558, 0.9118, 0.0065], ["Hf", 0.8056, 0.2315, 0.5648], ["O", 0.7209, 0.3814, 0.5791], ["O", 0.8121, 0.4117, 0.1147], ["Hf", 0.5127, 0.2694, 0.2774], ["O", 0.8342, 0.2518, 0.3823], ["O", 0.0986, 0.1181, 0.7593], ["O", 0.3073, 0.6323, 0.4885], ["Mg", 0.3868, 0.2726, 0.7338], ["O", 0.4829, 0.0181, 0.0444], ["Mg", 0.1259, 0.8251, 0.0203], ["Mg", 0.3776, 0.1566, 0.0684], ["O", 0.3656, 0.184, 0.8888]]}, "run_times": ["r²SCAN and HSE06 on the channel's crystal in our DFT code (4 atoms): 11 s on 16 vCPUs (Intel Xeon).", "melt, quench and vibrations of the glass with PET-MAD, 6 runs (113 atoms): 3,678 to 3,972 s each on 4 vCPUs (AMD EPYC).", "r²SCAN relaxation of the glass in our DFT code, 6 runs (113 atoms): 161 to 482 s each on 16 vCPUs (AMD EPYC, Intel Xeon).", "levels of the glass in our DFT code, once with HSE06 and twice with dielectric-dependent PBE0, 6 runs (113 atoms): 420 to 601 s each on 16 vCPUs (AMD EPYC).", "melt and quench of the insulator on the channel with PET-MAD, 10 runs (297 atoms): 685 to 2,329 s each on 16 vCPUs (AMD EPYC, Intel Xeon).", "r²SCAN relaxation of the stack in our DFT code, 10 runs (387 atoms): 509 to 1,130 s each on 16 vCPUs (Intel Xeon)."]}